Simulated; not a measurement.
{"formula": "Cs2LiVO4", "space_group": "Cmc2_1", "property": "Seebeck coefficient against doping and temperature", "of": {"carriers": "electrons"}, "method": {"name": "Boltzmann equation at a constant relaxation time, on HSE06's bands with spin–orbit coupling, as our own script fitted them to its levels and r²SCAN's", "program": "The DFT code and BoltzTraP2 26.3.1", "known_error": "In our only tests with gaps over 1 eV in r²SCAN, on three oxides and TiCoSb, whose gaps reach 2.2 eV, it fell short of all 14 measured coefficients, typically by a third. Our checks add no k-points between the lines that a note describes, so a value can occasionally be off by several times what they show, above all where many bands cross near an edge, as in a supercell."}, "notes": ["Each mass is that of one parabolic band with as many electrons and the same conductivity or Seebeck coefficient.", "The values without an axis are for grains of all orientations side by side.", "While one sign of carrier conducts, the coefficient depends on how the relaxation time changes with energy, and not on its length. The second set of values has scattering in proportion to the density of states, which in doped crystals missed measurements by more, nearly always falling short, and sometimes had the wrong sign.", "Doping only moves the Fermi level in the static crystal's bands, which is crude at 10²¹ per cm³. Phonon drag and polarons are left out, and whether the crystal can be so doped or so heated isn't calculated.", "The remaining notes are on the crystal's structure and ground state.", "In a chromate or an alkali metal's vanadate, the gap in r²SCAN can be too wide, as four were by 15 to 23% in our tests."], "caution": "Some of these results are doubtful; see the notes after them.", "structure": {"cell": {"a": 6.029, "b": 12.244, "c": 8.2}, "sites": [["Cs", "4a", 0, 0.0704, 0], ["Cs", "4a", 0, 0.3935, 0.1363], ["Li", "4a", 0, 0.2044, 0.4144], ["V", "4a", 0, 0.2999, 0.6961], ["O", "4a", 0, 0.1629, 0.6508], ["O", "4a", 0, 0.3612, 0.5084], ["O", "8b", 0.2344, 0.3356, 0.8021]], "relaxed_in": "r²SCAN", "starting_structure": "a measured one from the Crystallography Open Database"}, "values": {"net_doping_per_cm3": [1e+18, 1e+19, 1e+20, 1e+21], "seebeck_coefficient_microvolt_per_K": {"300 K": [-722, -523, -326, -142], "600 K": [-790, -592, -394, -196], "900 K": [-820, -621, -423, -224]}, "seebeck_coefficient_with_scattering_by_density_of_states_microvolt_per_K": {"300 K": [-668, -469, -272, -87], "600 K": [-748, -550, -351, -156], "900 K": [-789, -590, -392, -193]}, "seebeck_coefficient_by_axis_microvolt_per_K": {"a": {"300 K": [-701, -502, -305, -120], "600 K": [-789, -590, -392, -200], "900 K": [-828, -630, -432, -234]}, "b": {"300 K": [-706, -507, -310, -130], "600 K": [-783, -585, -387, -191], "900 K": [-814, -615, -417, -217]}, "c": {"300 K": [-743, -545, -347, -157], "600 K": [-794, -596, -397, -197], "900 K": [-818, -619, -421, null]}}, "conductivity_over_relaxation_time_1e18_per_ohm_m_s": {"300 K": [0.0044, 0.044, 0.43, 3.6], "600 K": [0.0024, 0.024, 0.24, 2.2], "900 K": [0.0016, 0.016, 0.16, 1.4]}, "conductivity_over_relaxation_time_by_axis_1e18_per_ohm_m_s": {"a": {"300 K": [0.004, 0.04, 0.39, 2.8], "600 K": [0.002, 0.02, 0.2, 1.7], "900 K": [0.0013, 0.013, 0.13, 1.2]}, "b": {"300 K": [0.003, 0.03, 0.29, 2.2], "600 K": [0.0015, 0.015, 0.15, 1.3], "900 K": [0.00095, 0.0095, 0.094, 0.86]}, "c": {"300 K": [0.0063, 0.062, 0.62, 5.6], "600 K": [0.0038, 0.038, 0.38, 3.4], "900 K": [0.0025, 0.025, 0.24, null]}}, "fermi_level_above_the_conduction_band_bottom_eV": {"300 K": [-0.16, -0.1, -0.04, 0.03], "600 K": [-0.39, -0.27, -0.15, -0.02], "900 K": [-0.63, -0.45, -0.27, -0.09]}, "conductivity_mass_in_electron_masses": {"300 K": [6.4, 6.4, 6.5, 7.9], "600 K": [12, 12, 12, 13], "900 K": [18, 18, 18, 20]}, "seebeck_mass_in_electron_masses": {"300 K": [5.9, 5.9, 5.8, 5.6], "600 K": [5.0, 5.0, 4.9, 4.7], "900 K": [4.2, 4.2, 4.1, 3.9]}, "highest_power_factor_over_relaxation_time_1e10_W_per_m_K2_s": {"300 K": 7.5, "600 K": 8.3, "900 K": 7.2}, "doping_at_that_power_factor_per_cm3": {"300 K": 6e+20, "600 K": 1e+21, "900 K": 1e+21}, "seebeck_coefficient_at_that_power_factor_microvolt_per_K": {"300 K": -179, "600 K": -196, "900 K": -224}, "gap_of_these_bands_eV": 5.63}, "ground_state": {"method": "r²SCAN", "program": "dft", "energy_above_hull_meV_per_atom": 0, "magnetic_order": "none"}, "notes_on_the_results": {"notes": ["The electrons are so heavy that they may hop rather than move in bands, which the calculation assumes.", "The bands are r²SCAN's, corrected by a fit to HSE06's own levels at 34 k-points. Near the edges the fit misses a point that is left out of it by about 2 meV, on average.", "The bands have a gap of 5.63 eV, against a gap of 4.42 eV in r²SCAN with spin–orbit coupling.", "Within 0.3 eV of their bottom, the conduction bands have minima at the zone-boundary point k = (0.5, 0.5, 0) (2 valleys), at a point near k = (0.36, 1, 0) (2 valleys, in one spin–orbit branch, 0.08 eV higher), at the zone-boundary point k = (0, 0, 0.5) (one valley, 0.13 eV higher), at a point near k = (0.24, 0.99, 0.42) (2 valleys, 0.23 eV higher) and further off at other points. Here k is in the reciprocal axes of the conventional cell. Valleys with a barrier of under 15 meV between them count as one. Where the coupling parts the spins, a valley that is named for a point may lie beside it. Where two bands cross, the interpolation can make the crossing look like a valley.", "The sums count the calculated bands' states within 1.2 eV of the band edges, with BoltzTraP2's limit on the Fermi function's argument (fd._FD_XMAX) set to 60. For the second set, our script finds the mean squared velocity at each energy in bins of 0.005 meV, on up to eight randomly shifted k-meshes.", "BoltzTraP2 interpolated the bands from 144 k-points that symmetry leaves distinct, and misses further points near the edges by about 1 meV. The crystal's lattice planes lie up to 8.2 Å apart, so each k-point near a band edge was put on a line of 16 across the zone, at right angles to those planes. As a check, the sums were repeated with lines of half as many, and with a Fourier series that is smoother from one line to the next, each time with other random shifts. That changes the given tables of Seebeck coefficients and conductivities by 5% or less, with a coefficient's size taken as at least 86 μV/K and at most 500. Any that it changes by over 5%, or doesn't give, is null, as is an axis's coefficient wherever its conductivity is. So is any mass or power factor that rests on one, or itself changes by over 10%, or whose best doping isn't settled.", "The highest power factor is sought among the dopings of 10¹⁷ to 10²¹ per cm³ that give the coefficient the carriers' own sign, and leave the Fermi level within 0.5 eV of the gap. At 600 and 900 K it is still rising at one of those limits."]}, "run_times": {"this_property": ["r²SCAN+SOC single point with band energies, 4 runs (16 atoms, 45 k-points): from 9 s (bands at 8 k-points) to 46 s (bands at 36 k-points) on 16 vCPUs, summing to 1.8 min.", "Gaussian-process model of a hybrid's correction to the bands, 3 runs: 2 s each on 4 vCPUs (AMD EPYC), summing to 6 s.", "HSE06+SOC single point with band energies, 2 runs (16 atoms, 18 k-points, light settings): 95 s (bands at 8 k-points) and 3.1 min (bands at 18 k-points) on 16 vCPUs (AMD EPYC).", "r²SCAN+SOC single point with band energies (16 atoms, 45 k-points, bands at 111 k-points): 2.7 min on 16 vCPUs (Intel Xeon).", "BoltzTraP2, band interpolation and Boltzmann transport, 3 runs (16 atoms, 34 bands): from 43 s (144 irreducible k-points) to 51 s (78 irreducible k-points) on 4 vCPUs (AMD EPYC), summing to 2.3 min.", "BoltzTraP2, band interpolation and search for valleys (16 atoms, 34 bands, 39 irreducible k-points): 2 s on 4 vCPUs (AMD EPYC).", "Together these used 2.6 vCPU-hours."]}}